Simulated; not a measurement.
{"formula": "Ag2Pd(SO4)2", "space_group": "P-1", "property": "surface energy and band edges", "of": {"face": "(0 1 1)", "termination": "Ag, with O at 0.84 Å beneath it as cut"}, "method": {"name": "r²SCAN on a slab, with HSE06 for the band edges that are marked so", "program": "dft", "known_error": "In our tests on ten faces, ionisation energies were on average 0.4 eV off in HSE06 and 0.8 in r²SCAN, and up to 1.1 and 1.7 too low (MgO), and seven faces' affinities 0.3 and 0.4 eV off on average, and up to 0.9 and 1.2; the surface energy is untested."}, "notes": ["The cut breaks 10.6 Ag–O (2.43 to 2.49 Å) bonds per nm², for the two new faces together.", "The slab is bare and stoichiometric. A learned potential (PET-OMat) chose its cut and starting positions, from which r²SCAN relaxed it, with its middle held. A reconstruction may have been missed.", "The remaining notes are on the crystal's structure and ground state.", "r²SCAN puts Cu's and Ag's filled d levels too high, so such a compound's gap is typically 0.8 to 1.5 eV too narrow, and can close."], "values": {"surface_energy_J_per_m2": 0.23, "ionisation_energy_eV": 6.15, "electron_affinity_eV": 4.42, "ionisation_energy_hse06_eV": 7.06, "electron_affinity_hse06_eV": 3.84, "gap_at_face_eV": 1.73, "tensile_surface_stress_averaged_over_directions_N_per_m": -0.4, "outer_atoms_move_out_from_slab_middle_A": {"Ag": -0.53}}, "structure": {"cell": {"a": 4.804, "b": 6.23, "c": 6.906, "alpha": 75.17, "beta": 83.06, "gamma": 67.78}, "sites": [["Ag", "2i", 0.3355, 0.2907, 0.2975], ["Pd", "1a", 0, 0, 0], ["S", "2i", 0.3825, 0.3004, 0.7842], ["O", "2i", 0.2175, 0.549, 0.6911], ["O", "2i", 0.2296, 0.2196, 0.9794], ["O", "2i", 0.32, 0.7069, 0.1554], ["O", "2i", 0.4257, 0.1389, 0.653]], "relaxed_in": "r²SCAN", "starting_structure": "a guess, made by putting other elements into another crystal's structure, and relaxing or resizing it with learned potentials", "slab": {"atoms": 65, "thickness_A": 24.4, "surface_cell": {"a": 4.8, "b": 8.03, "gamma": 79.1}}}, "ground_state": {"method": "r²SCAN", "program": "dft", "energy_above_hull_meV_per_atom": 0, "magnetic_order": "none"}, "run_times": {"this_property": ["The learned potential PET-OMat, first guess at the structure, which DFT may not use (13 atoms): 10 s on 4 vCPUs (AMD EPYC).", "The learned potential PET-OMat, screening and relaxations of candidate slabs, 3 runs (at most 128 atoms): from 84 s (1 face) to 7.5 min (16 faces) on 16 vCPUs (Intel Xeon), summing to 10 min.", "r²SCAN relaxation in a fixed cell, 6 runs (cell with vacuum): from 23 s (26 atoms, 12 k-points, 8 steps) to 74 s (39 atoms, 12 k-points, 5 steps) on 16 vCPUs, summing to 3.7 min.", "r²SCAN single point, 6 runs (cell with vacuum): from 9 s (26 atoms, 20 k-points) to 27 s (65 atoms, 15 k-points) on 16 vCPUs, summing to 1.7 min.", "r²SCAN single point, 6 runs: from 9 s (26 atoms, 6 k-points, cell with vacuum) to 25 s (39 atoms, 6 k-points, cell with vacuum) on 4 vCPUs (AMD EPYC), summing to 80 s.", "r²SCAN single point with band energies, 3 runs (bands at 29 k-points, cell with vacuum): from 31 s (39 atoms, 15 k-points) to 3.5 min (65 atoms, 15 k-points) on 16 vCPUs, summing to 4.7 min.", "r²SCAN single point with band energies, 2 runs (13 atoms, bands at 1 k-point): 10 s (48 k-points) and 11 s (60 k-points) on 4 vCPUs (AMD EPYC).", "HSE06 single point with band energies (13 atoms, 60 k-points, bands at 5 k-points): 20 s on 16 vCPUs (AMD EPYC).", "HSE06 single point, 3 runs (6 k-points, cell with vacuum): from 21 s (26 atoms) to 47 s (39 atoms) on 16 vCPUs (AMD EPYC), summing to 93 s.", "Together these used 6.1 vCPU-hours.", "These runs were for 3 cuts of its faces together."]}}